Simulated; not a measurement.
{"formula": "YNiCu4", "space_group": "P-6m2", "property": "core-level shift in X-ray photoemission", "of": {"line": "Cu 2p", "reference": "copper, in space group 225"}, "method": {"name": "r²SCAN without spin–orbit coupling, with a core electron lifted to the Fermi level on one atom in a supercell of 36 atoms, and the valence electrons relaxed (ΔSCF). Our own script subtracts the reference crystal's result", "program": "VASP 6.6.1", "known_error": "In our tests on 43 lines of metals it missed the measured shifts by 0.3 eV on average, and Pd's and Pt's in intermetallics were about 0.6 too high."}, "notes": ["The sites of Cu are numbered as the structure lists them, and a value without a site is the mean over its atoms.", "A positive shift is a higher binding energy than the reference's. The initial-state part is from the level's depth in the ground state, and the screening part is positive where the hole is screened less well than in the reference. Satellites, vibrations and surfaces are left out.", "The level's depth is from the crystal's own cell, and the screening part from two runs of the supercell with the same settings, with the hole and without. There the hole's atom is a species of its own, and the others may have softer PAW files.", "The reference was calculated at its measured structure."], "structure": {"cell": {"a": 4.948, "c": 4.016}, "sites": [["Y", "1a", 0, 0, 0], ["Ni", "1c", "1/3", "2/3", 0], ["Cu", "1e", "2/3", "1/3", 0], ["Cu", "3k", 0.4991, 0.5009, 0.5]], "relaxed_in": "r²SCAN", "starting_structure": "a guess, made by putting other elements into another crystal's structure, and relaxing or resizing it with learned potentials"}, "values": {"binding_energy_from_the_fermi_level_eV": 932.92, "binding_energy_shift_eV": 0.22, "initial_state_part_eV": 0.39, "screening_part_eV": -0.18, "binding_energy_from_the_fermi_level_by_site_eV": {"Cu1": 933.05, "Cu2": 932.88}, "binding_energy_shift_by_site_eV": {"Cu1": 0.35, "Cu2": 0.18}, "initial_state_part_by_site_eV": {"Cu1": 0.44, "Cu2": 0.38}, "screening_part_by_site_eV": {"Cu1": -0.09, "Cu2": -0.2}, "counted_from": "the Fermi level", "reference_counted_from": "the Fermi level"}, "ground_state": {"method": "r²SCAN", "program": "our DFT code", "energy_above_hull_meV_per_atom": 0, "magnetic_order": "none"}, "run_times": {"this_property": ["VASP, r²SCAN ground state with its core levels, 2 runs: 18 s (1 atom, 26×26×26 k-mesh) and 1.8 min (6 atoms, 1,200 k-points) on 16 vCPUs.", "VASP, r²SCAN ΔSCF core-level binding energy from a ground state and a core-hole run, 3 runs (4×4×4 k-mesh): from 3.9 min (27 atoms) to 20 min (36 atoms) on 16 vCPUs, summing to 32 min.", "Together these used 9.0 vCPU-hours.", "Its runs, timed or not, include those on its reference."]}}